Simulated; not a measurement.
{"formula": "Sr2NiTeO6", "space_group": "C2/m", "property": "infrared spectrum", "method": {"name": "r²SCAN+U (U = 2.4 eV on Ni), from the harmonic vibrations at Γ and the Born charges, with those charges from Berry phases, and with the electronic permittivity in HSE06", "program": "dft", "known_error": "In our tests of r²SCAN on 200 measured infrared and Raman lines of 41 crystals, half of the frequencies were within 1.6% and nine in ten within 7%, soft ones worst, but no intensity was compared with a measurement; none of those tests was on a magnet."}, "notes": ["In our tests HSE06's electronic permittivity was 5% below the measured one in MnO, and 7 to 25% below PBEsol+U's in four oxides.", "By symmetry, the optical modes are 7Ag + 5Bg, seen in Raman spectra alone; and 6Au + 9Bu, seen in infrared spectra alone.", "The magnetic order has less symmetry than the atoms, and the modes are averaged over its domains, so any splitting that it causes is left out.", "The lines are at their harmonic, transverse frequencies. Stability away from Γ wasn't calculated. Intensities are areas, averaged over directions and for a mole of the formula as it's written. A relative one has the largest as 100, and is null where symmetry forbids the line. Brackets give the direction of the field that is absorbed. Only the main shares of the kinetic energy are given. A line with no motion named may still stretch bonds.", "The values leave out spin–orbit coupling.", "The remaining notes are on the crystal's structure and ground state.", "In our tests on oxides of divalent Mn or Ni, the gap in r²SCAN with a U was mostly too narrow, by up to 1.8 eV.", "r²SCAN+U can choose the wrong magnetic order, or give one to a crystal that really has none."], "caution": "Some of these results are doubtful; see the notes after them.", "structure": {"cell": {"a": 9.681, "b": 5.584, "c": 5.649, "beta": 125.54}, "sites": [["Sr", "4i", 0.2503, 0, 0.7475], ["Ni", "2a", 0, 0, 0], ["Te", "2d", 0, 0.5, 0.5], ["O", "4i", 0.2595, 0, 0.2026], ["O", "8j", 0.0302, 0.2581, 0.2915]], "relaxed_in": "r²SCAN+U (U = 2.4 eV on Ni)", "starting_structure": "a calculated one from the Materials Project"}, "values": {"infrared_active_lines": 15, "strongest_line_cm-1": 648, "its_intensity_km_per_mol": 932, "total_intensity_km_per_mol": 6523, "highest_polar_longitudinal_frequency_cm-1": 755, "lines": [{"frequency_cm-1": 67, "symmetry": "Bg", "relative_intensity": null, "raman_active": true, "kinetic_energy": "O 100%"}, {"frequency_cm-1": 71, "symmetry": "Bg", "relative_intensity": null, "raman_active": true, "kinetic_energy": "O 93%"}, {"frequency_cm-1": 141, "symmetry": "Au (∥ b)", "relative_intensity": 33, "raman_active": false, "kinetic_energy": "Sr 60%, O 20%, Te 16%"}, {"frequency_cm-1": 141, "symmetry": "Bg", "relative_intensity": null, "raman_active": true, "kinetic_energy": "Sr 92%"}, {"frequency_cm-1": 143, "symmetry": "Ag", "relative_intensity": null, "raman_active": true, "kinetic_energy": "Sr 100%"}, {"frequency_cm-1": 148, "symmetry": "Ag", "relative_intensity": null, "raman_active": true, "kinetic_energy": "Sr 83%, O 17%"}, {"frequency_cm-1": 149, "symmetry": "Bu (⊥ b)", "relative_intensity": 25, "raman_active": false, "kinetic_energy": "Sr 62%, Te 16%"}, {"frequency_cm-1": 168, "symmetry": "Bu (⊥ b)", "relative_intensity": 16, "raman_active": false, "kinetic_energy": "Sr 60%, Te 17%"}, {"frequency_cm-1": 196, "symmetry": "Ag", "relative_intensity": null, "raman_active": true, "kinetic_energy": "O 82%, Sr 18%"}, {"frequency_cm-1": 220, "symmetry": "Au (∥ b)", "relative_intensity": 38, "raman_active": false, "kinetic_energy": "Ni 70%, O 28%"}, {"frequency_cm-1": 230, "symmetry": "Bu (⊥ b)", "relative_intensity": 45, "raman_active": false, "kinetic_energy": "Ni 69%, O 24%"}, {"frequency_cm-1": 239, "symmetry": "Bu (⊥ b)", "relative_intensity": 46, "raman_active": false, "kinetic_energy": "Ni 72%, O 19%"}, {"frequency_cm-1": 253, "symmetry": "Au (∥ b)", "relative_intensity": 3, "raman_active": false, "kinetic_energy": "O 94%"}, {"frequency_cm-1": 281, "symmetry": "Au (∥ b)", "relative_intensity": 1, "raman_active": false, "kinetic_energy": "O 96%"}, {"frequency_cm-1": 317, "symmetry": "Bu (⊥ b)", "relative_intensity": 1, "raman_active": false, "kinetic_energy": "O 89%"}, {"frequency_cm-1": 354, "symmetry": "Au (∥ b)", "relative_intensity": 56, "raman_active": false, "kinetic_energy": "O 51%, Te 43%"}, {"frequency_cm-1": 365, "symmetry": "Bu (⊥ b)", "relative_intensity": 68, "raman_active": false, "kinetic_energy": "O 55%, Te 40%"}, {"frequency_cm-1": 382, "symmetry": "Bu (⊥ b)", "relative_intensity": 84, "raman_active": false, "kinetic_energy": "O 65%, Te 32%"}, {"frequency_cm-1": 398, "symmetry": "Bg", "relative_intensity": null, "raman_active": true, "kinetic_energy": "O 100%"}, {"frequency_cm-1": 407, "symmetry": "Ag", "relative_intensity": null, "raman_active": true, "kinetic_energy": "O 100%"}, {"frequency_cm-1": 431, "symmetry": "Ag", "relative_intensity": null, "raman_active": true, "kinetic_energy": "O 100%"}, {"frequency_cm-1": 581, "symmetry": "Bg", "relative_intensity": null, "raman_active": true, "kinetic_energy": "O 100%", "motion": "stretches Te–O"}, {"frequency_cm-1": 584, "symmetry": "Ag", "relative_intensity": null, "raman_active": true, "kinetic_energy": "O 100%", "motion": "stretches Te–O"}, {"frequency_cm-1": 648, "symmetry": "Au (∥ b)", "relative_intensity": 100, "raman_active": false, "kinetic_energy": "O 91%", "motion": "stretches Te–O"}, {"frequency_cm-1": 656, "symmetry": "Bu (⊥ b)", "relative_intensity": 94, "raman_active": false, "kinetic_energy": "O 91%", "motion": "stretches Te–O"}, {"frequency_cm-1": 663, "symmetry": "Bu (⊥ b)", "relative_intensity": 89, "raman_active": false, "kinetic_energy": "O 92%", "motion": "stretches Te–O"}, {"frequency_cm-1": 744, "symmetry": "Ag", "relative_intensity": null, "raman_active": true, "kinetic_energy": "O 100%", "motion": "stretches Te–O"}]}, "measured": ["The measured highest Raman-active phonon that isn't an LO mode is 762 cm⁻¹, at room temperature, by Raman spectroscopy, on a powder (Bijelić et al., Molecules, 2020).", "A measured frequency includes anharmonicity, which a harmonic one leaves out, and a mode that the measurement doesn't see can lie higher."], "ground_state": {"method": "r²SCAN+U", "program": "dft", "energy_above_hull_meV_per_atom": 0, "magnetic_order": "antiferromagnetic"}, "notes_on_the_results": {"notes": ["The second strongest line, at 656 cm⁻¹, is 94% as strong as the strongest, so a small error could make them change places.", "The Born charges, as means over directions and each element's atoms, are 2.54 for Sr, 2.46 for Ni, 5.05 for Te and −2.10 for O."]}, "run_times": {"this_property": ["r²SCAN+U finite-difference Γ-point phonons with their ground state (20 atoms, 64 k-points, spin-polarised): 36 min on 16 vCPUs (AMD EPYC).", "r²SCAN+U single point with Berry-phase polarisation, 31 runs (20 atoms, 144 k-points, spin-polarised): 2.0 to 4.1 min each on 16 vCPUs (AMD EPYC), summing to 84 min.", "HSE06 single point (20 atoms, 24 k-points, spin-polarised): 35 s on 16 vCPUs (AMD EPYC).", "HSE06 DFPT permittivity and Born charges with their ground state (20 atoms, 24 k-points, spin-polarised): 14 min on 32 vCPUs (AMD EPYC).", "Together these used 40 vCPU-hours."]}}